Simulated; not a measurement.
{"formula": "Sr2Rh2Al3", "space_group": "C2/m", "property": "relaxed structure and formation energy", "method": {"name": "r²SCAN", "program": "dft", "known_error": "On alloys and other crystals with few anions or none in our tests, it missed measured formation enthalpies by 0.05 eV per atom and volumes by 1.5% on average. Its competing phases and elements may have used any of our builds. Put on one zero, their energies agreed within 0.13 meV per atom in nine of ten, but about one magnetic run in fifty ended in another state."}, "notes": ["A learned potential took the relaxation's first steps, and DFT finished it. No distortion of lower symmetry was looked for, except any that an order of spins or orbitals brings, so the crystal may be unstable against one.", "The hull is built from a list of measured and predicted phases of these elements, in the same method. Most of those were relaxed by a learned potential and then loosely by DFT, which in a few left the potential's cell as it was.", "In our tests the cohesive energies of 22 transition metals missed by 0.4 eV per atom on average, and a compound carries its elements' errors in proportion.", "The states at the Fermi level are averaged over about 0.1 eV.", "A label such as Al1 counts that element's sites, in the structure's order.", "The formation energy is relative to fcc Sr (ferromagnetic in r²SCAN, unlike the real metal; the moments lower that metal by about 8 meV per Sr atom), fcc Rh and fcc Al.", "Our list of phases has no other structure of this formula, so none was compared."], "structure": {"cell": {"a": 11.454, "b": 4.04, "c": 7.605, "beta": 119.79}, "sites": [["Sr", "4i", 0.364, 0, 0.2353], ["Rh", "4i", 0.3741, 0, 0.7897], ["Al", "2a", 0, 0, 0], ["Al", "4i", 0.1598, 0, 0.4317]], "relaxed_in": "r²SCAN", "before_relaxation": {"source": "a calculated one from the Alexandria database", "space_group": "C2/m", "cell": {"a": 11.428, "b": 4.049, "c": 7.649, "beta": 119.34}, "sites": [["Sr", "4i", 0.3632, 0, 0.2355], ["Rh", "4i", 0.3735, 0, 0.7891], ["Al", "2a", 0, 0, 0], ["Al", "4i", 0.1575, 0, 0.4332]]}}, "values": {"formation_energy_eV_per_atom": -0.668, "energy_above_hull_meV_per_atom": 74, "cohesive_energy_eV_per_atom": 4.27, "band_gap_eV": 0.0, "states_at_fermi_level_per_eV_per_atom": 0.41, "unenhanced_sommerfeld_coefficient_mJ_per_K2_per_mol_of_atoms": 0.97, "density_g_per_cm3": 5.02, "volume_Å3_per_atom": 21.82, "magnetic_order": "none", "dimensions_of_bonding": 3, "is_polar": false, "nearest_neighbours_Å": {"Rh–Al": 2.53, "Sr–Rh": 3.1}, "neighbours": {"Sr": "4 Rh (1 at 3.10, 2 at 3.32 and 1 at 3.45 Å), 8 Al at 3.34 to 3.63 Å and 3 Sr (1 at 3.67 and 2 at 3.80 Å)", "Rh": "5 Al (2 at 2.53, 2 at 2.54 and 1 at 2.61 Å), 1 Rh at 3.06 Å and 4 Sr (1 at 3.10, 2 at 3.32 and 1 at 3.45 Å)", "Al1": "4 Rh at 2.54 Å, 2 Al at 2.86 Å and 6 Sr (4 at 3.53 and 2 at 3.63 Å)", "Al2": "3 Rh (2 at 2.53 and 1 at 2.61 Å), 3 Al (2 at 2.70 and 1 at 2.86 Å) and 5 Sr (1 at 3.34, 2 at 3.35 and 2 at 3.57 Å)"}, "lowest_mixture_of_other_formulas": [{"formula": "RhAl", "space_group": "Pm-3m", "share_of_atoms": 0.571, "formation_energy_eV_per_atom": -1.167, "structure_is_from": "the Materials Project"}, {"formula": "Sr8Al7", "space_group": "P2_13", "share_of_atoms": 0.306, "formation_energy_eV_per_atom": -0.244, "structure_is_from": "the Materials Project"}, {"formula": "Sr", "share_of_atoms": 0.122}], "energy_above_that_mixture_meV_per_atom": 74}, "notes_on_the_results": {"notes": ["The relaxed crystal is itself among the listed phases, one built by analogy with a form of Sr₂Rh₂In₃.", "No lower state came from starting with parallel or opposed spins."]}, "run_times": {"relaxation_and_ground_state": ["The learned potential PET-MAD, first guess at the structure, which DFT may not use (7 atoms): 16 s on 4 vCPUs (AMD EPYC).", "r²SCAN single point, 7 runs (7 atoms): from 7 s (240 k-points, light settings) to 16 s (200 k-points, spin-polarised, light settings) on 4 vCPUs (AMD EPYC), summing to 77 s.", "r²SCAN single point, 5 runs: from 6 s (14 atoms, 120 k-points, spin-polarised, light settings) to 10 s (14 atoms, 100 k-points, spin-polarised, light settings) on 16 vCPUs (AMD EPYC), summing to 43 s.", "r²SCAN relaxation (7 atoms, 240 k-points, 6 steps): 8 s on 16 vCPUs (AMD EPYC).", "r²SCAN single point with band energies (7 atoms, 288 k-points, bands at 386 k-points): 9 s on 16 vCPUs (AMD EPYC).", "Together these used 22 vCPU-minutes."]}}